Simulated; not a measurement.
{"formula": "GdSeCl", "space_group": "Pmmn", "property": "magnetic ground state among collinear orders", "method": {"name": "r²SCAN+rVV10", "program": "dft", "known_error": "On compounds whose moments are Gd's in our tests, it told rightly whether a magnet has a net moment or is an antiferromagnet in 74 of 88, and gave a net moment to 14 of the 68 antiferromagnets. Its competing phases and elements may have used any of our builds. Put on one zero, their energies agreed within 0.13 meV per atom in nine of ten, but about one magnetic run in fifty ended in another state."}, "notes": ["The moments are spins alone, and a site's is that within a sphere whose radius is about 0.4 of its atom's shortest bond.", "The gap in r²SCAN+rVV10 is typically 20 to 30% too narrow, by our tests."], "caution": "Some of these results are doubtful; see the notes after them.", "structure": {"origin_choice": 2, "cell": {"a": 4.112, "b": 5.642, "c": 7.548}, "sites": [["Gd", "2a", 0.25, 0.25, 0.1623], ["Se", "2b", 0.25, 0.75, 0.1079], ["Cl", "2b", 0.25, 0.75, 0.607]], "relaxed_in": "r²SCAN+rVV10", "starting_structure": "a calculated one, made by putting other elements into a structure from the Materials Project or the Crystallography Open Database and relaxing it with the learned potential PET-OMat"}, "values": {"magnetic_order": "antiferromagnetic", "kind_of_order_is_decided_in_this_method": true, "net_moment_μB_per_formula_unit": 0.0, "site_moments_μB": {"Gd": [6.96, -6.96]}, "list_of_orders": [{"order": "the ground state's order (spins opposed in all of the Gd–Gd pairs at 4.11 Å, half at 4.26 Å, all at 5.64 Å and half at 6.18 Å)", "energy_meV_per_magnetic_atom": -4.3}, {"order": "spins opposed in none of the Gd–Gd pairs at 4.11 Å, half at 4.26 Å, all at 5.64 Å and half at 6.18 Å", "energy_meV_per_magnetic_atom": -3.2}, {"order": "spins opposed in none of the Gd–Gd pairs at 4.11 Å, all at 4.26 Å, none at 5.64 Å and none at 6.18 Å", "energy_meV_per_magnetic_atom": -2.7}, {"order": "spins opposed in none of the Gd–Gd pairs at 4.11 Å, all at 4.26 Å, none at 5.64 Å and all at 6.18 Å", "energy_meV_per_magnetic_atom": -2.7}, {"order": "parallel spins", "energy_meV_per_magnetic_atom": 0}]}, "ground_state": {"method": "r²SCAN+rVV10", "program": "dft", "energy_above_hull_meV_per_atom": 40}, "notes_on_the_results": {"notes": ["By their coarse meshes of k-points, the list's energies can be several meV off.", "Another structure of this formula, one built by analogy with a form of LaSeCl, in space group Pnma, lies 19 meV per atom below the crystal.", "Spins are opposed in all of the Gd–Gd pairs at 4.11 Å and in half at 4.26 Å. The spins form alternating (110) layers, 3.3 Å apart. The pairs that Se bridges at over 140° are Gd–Se–Gd at 5.64 Å (163°), all opposed.", "This is the lowest state found from 12 collinear starts. The list's distances and energies, per Gd, are from rougher runs with fewer k-points, on the structure relaxed from parallel spins. With the full k-points, and relaxed only where that promised a gain, this state lies 4.2 meV per Gd below parallel spins. Relaxing this order promised next to no gain, so its structure is the one to which the parallel start relaxed. The list leaves out further states, from −2.5 up."]}}